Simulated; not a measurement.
{"formula": "Hf2InB2", "space_group": "Cmmm", "property": "Bader charges", "method": {"name": "r²SCAN, with Bader's analysis of the density", "program": "our DFT code", "known_error": "In our tests on over 100 crystals, our DFT code's and VASP's mean charges of an element differed by 0.01 e in the median, and by about 0.3 e at most, in perchlorates, where our DFT code's match a calculation with all the electrons."}, "notes": ["A Bader charge is not an oxidation state: in a salt it's usually smaller, and in an alloy it also counts how the atoms share the space.", "Our own script averages the atoms' charges, and gives any maximum of the density on a bond between two like atoms of a non-metal or metalloid to those atoms.", "Electrons between the atoms, as in an electride, count as an atom's unless the density has a maximum there.", "The values leave out spin–orbit coupling."], "values": {"mean_charges_e": {"Hf": 1.46, "In": -0.7, "B": -1.11}, "mean_basin_volumes_Å3": {"Hf": 14.1, "In": 25.1, "B": 10.4}}, "structure": {"cell": {"a": 3.114, "b": 14.159, "c": 3.361}, "sites": [["Hf", "4i", 0, 0.1537, 0], ["In", "2c", 0.5, 0, 0.5], ["B", "4j", 0, 0.2755, 0.5]], "relaxed_in": "r²SCAN", "starting_structure": "a calculated one from the Open Quantum Materials Database"}, "ground_state": {"method": "r²SCAN", "program": "our DFT code", "energy_above_hull_meV_per_atom": 112, "magnetic_order": "none"}, "notes_on_the_results": {"notes": ["The remaining notes are on the crystal's structure and ground state.", "The crystal lies 112 meV per atom above another structure of this formula, one from our own calculations in space group P-6m2."]}, "run_times": {"this_property": ["Our DFT code, r²SCAN single point with Bader charges (5 atoms, 1,296 k-points): 25 s on 4 vCPUs (AMD EPYC)."]}}